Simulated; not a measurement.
{"formula": "MgFeSn4", "space_group": "I4/mcm", "property": "magnetocrystalline anisotropy and orbital moments", "method": {"name": "r²SCAN with spin–orbit coupling, in the projected form, by second variation, summed by tetrahedra", "program": "dft", "known_error": "On 20 ferromagnetic metals in our tests, given their measured structures and orders, it had the measured easy direction for 16 and the anisotropy constant within a factor of two for 10, but another order can reverse its sign. r²SCAN has no unique form for spins that can tilt. On 60 random magnets with small cells, in the DFT code but with smearing, older PAW data and coarser k-meshes, the spin–orbit part in its multicollinear form, which we trust less, differed from the projected form's by a median of 21%, and had the other sign for 6. In the projected form, second variation came within 10% of self-consistent runs for 56 of the 58 of those that had both."}, "notes": ["The anisotropy is for 0 K, and includes the dipolar energy. We haven't tested the orbital moments against measurements.", "The remaining notes are on the crystal's structure and ground state.", "r²SCAN puts the magnetic metals Cr, Fe and Co too low in energy beside many of their compounds, so one that has been made can seem unstable, most of all where that element is among its competing phases. r²SCAN puts grey tin, the reference for Sn, about 0.1 eV per atom too far below white tin, the metal (against the real difference in Mehl et al., arXiv:2010.07168). So a metal's formation energy can be about 0.1 eV too high for each Sn atom, as our fit to measured intermetallics also finds, with a wide scatter. That changes its energy above the hull only where elemental Sn is a competing phase.", "r²SCAN can give a metal moments that are too large, or that the real one lacks, and can choose the wrong order."], "values": {"anisotropy_constant_MJ_per_m3": 0.74, "anisotropy_energy_meV_per_magnetic_atom": 0.61, "easy_axis": "c", "direction_is_clear_of_the_k_point_error": true, "orbital_moments_μB": {"spins along c": {"Fe": 0.094}, "spins along a": {"Fe": 0.091}}}, "structure": {"cell": {"a": 6.782, "c": 11.55}, "sites": [["Mg", "4c", 0, 0, 0], ["Fe", "4a", 0, 0, 0.25], ["Sn", "16l", 0.1578, 0.6578, 0.1408]], "relaxed_in": "r²SCAN", "starting_structure": "a calculated one, made by putting other elements into a structure from the Materials Project or the Crystallography Open Database and relaxing it with the learned potential PET-OMat"}, "ground_state": {"method": "r²SCAN", "program": "dft", "energy_above_hull_meV_per_atom": 141, "magnetic_order": "antiferromagnetic"}, "notes_on_the_results": {"notes": ["In the calculated order, spins are opposed in all of the Fe–Fe pairs at 4.80 Å and in all at 5.77 Å. The real crystal's pattern can be another.", "Spin–orbit coupling is added to the collinear state by second variation. In r²SCAN the spin moments within atomic spheres are Fe ±2.48 μB.", "The easy axis is c. Spins at right angles to it, along a, cost 0.61 meV per magnetic atom more, so K = 0.74 MJ/m³, to within about 0.10 from the k-points and how they are summed.", "In meV per magnetic atom, the energy along a less that along c is made of +0.60 from spin–orbit coupling in second variation with smearing, +0.01 from removing the smearing and +0.00 from the dipolar fields between the atoms (without a sample's shape). Half the change in each element's spin–orbit energy is Mg +0.00, Fe −0.02, Sn +0.59. That splits what two elements cause together equally between them, and would add up to the first part if second order were exact.", "Orbital moments are means over a site's atoms, projected on orthogonalised (Löwdin) atomic orbitals, in second variation, and positive where parallel to the atom's spin.", "The dipolar part is summed over the spin density of the run without spin–orbit coupling. It leaves out each atom's field on itself, taking an atom to be all the points that lie nearest to it.", "In its projected form, r²SCAN sees the spin density only along the direction that is being tested, so a tilt of the spins away from that direction has no exchange field.", "The finest k-mesh has 5,832 points. The directions' energies are summed on it by tetrahedra, which have no smearing but converge more slowly with the k-mesh. The density, the spin and orbital moments and the elements' shares have a Gaussian smearing of 0.1 eV. The PAW data and the cutoff, of 561 eV, are the defaults of the DFT code."]}, "run_times": {"this_property": ["r²SCAN single point (12 atoms, 6×6×6 k-mesh, spin-polarised): 30 s on 8 vCPUs (Intel Xeon).", "NumPy and SciPy, dipolar sum over the spin density: 7 s on 8 vCPUs (Intel Xeon).", "r²SCAN single point with force-theorem magnetic anisotropy, continued from the converged state, 2 runs (12 atoms, 6×6×6 k-mesh, spin-polarised): 3.6 min (12×12×12 k-mesh for the non-self-consistent bands) and 7.4 min (18×18×18 k-mesh for the non-self-consistent bands) on 8 vCPUs (Intel Xeon).", "Together these used 93 vCPU-minutes."]}}